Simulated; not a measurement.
{"formula": "Li2CuW2O8", "space_group": "P-1", "property": "phonon spectrum", "method": {"name": "harmonic phonons by finite displacements in r²SCAN", "program": "The DFT code for the forces and phonopy 4.13 for the interpolation, with our own scripts for the force constants and sums", "known_error": "In our tests of r²SCAN on magnetic insulators, mostly with a U, the highest optical frequency at Γ, without any longitudinal shift, was typically 1% from the measured one and at worst 35% (17 crystals), and the entropy, which lacks the spins' part, up to 22% too low (4)."}, "notes": ["The force constants are from frozen waves at 8 distinct wavevectors, on a superlattice that is at least 9 Å across.", "The LO–TO splitting is from Born charges and ε∞ found by perturbation theory with PBEsol+U, on the crystal as relaxed in PBEsol+U, with a U of 7 eV on Cu and 6.2 eV on W, so the longitudinal modes and the highest frequency are less sure than the rest.", "The optical frequencies at Γ are without the shift of the longitudinal modes.", "On a superlattice under 10 Å across the displacements may be off by 5% or more, since it has few of the long waves on which they rest.", "The sums over the modes are given whether or not the crystal survives to each temperature, and leave out anharmonicity, thermal expansion and the spins' part.", "An instability between the calculated wavevectors could be missed, as could a weak one to a uniform strain.", "The Debye temperature is that of a Debye spectrum with the same mean frequency, and can lie far from the usual one, which rests on the sound waves.", "The dispersion's lines are in the reciprocal axes of the conventional cell, and run from Γ up to the wave that doubles the primitive cell. A point with * is interpolated, which is least sure for the lowest branches, and can make a real mode imaginary. At ζ = 0 the longitudinal modes have their shift for that direction. On a superlattice under 10 Å across, a low mode with * can be off by half or more, as one was in our test of HfVGe.", "Wavevectors q are in the reciprocal axes of the conventional cell.", "The values leave out spin–orbit coupling.", "The remaining notes are on the crystal's structure and ground state.", "r²SCAN can choose the wrong magnetic order, or give one to a crystal that really has none."], "caution": "The crystal's structure or ground state is in some doubt; see the notes after the results.", "values": {"has_imaginary_modes": false, "highest_frequency_cm-1": 945, "optical_frequencies_at_gamma_cm-1": [101, 117, 123, 168, 171, 185, 212, 249, 254, 258, 271, 294, 313, 320, 329, 346, 350, 369, 374, 392, 399, 409, 418, 423, 458, 471, 476, 555, 556, 651, 721, 731, 769, 780, 895, 895], "highest_longitudinal_frequency_at_gamma_cm-1": 945, "frequencies_at_zone_boundary_cm-1": {"q = (0, 1/2, 0)": [56, 82, 90, 107, 116, 133, 154, 192, 215, 218, 228, 259, 264, 290, 295, 310, 315, 316, 352, 355, 376, 383, 388, 399, 401, 413, 444, 451, 473, 483, 558, 593, 663, 730, 731, 791, 844, 895, 912], "q = (0, 1/2, 1/2)": [63, 77, 96, 111, 118, 131, 169, 200, 204, 223, 233, 253, 284, 288, 305, 315, 316, 332, 346, 351, 358, 368, 387, 399, 415, 419, 427, 442, 467, 501, 559, 576, 650, 732, 758, 791, 820, 894, 922], "q = (1/2, 0, 0)": [63, 84, 100, 107, 113, 140, 164, 187, 196, 206, 223, 237, 266, 269, 299, 309, 332, 334, 346, 351, 368, 372, 377, 397, 411, 413, 431, 473, 487, 505, 550, 655, 664, 719, 739, 782, 800, 897, 903], "q = (0, 0, 1/2)": [68, 71, 81, 92, 105, 133, 159, 190, 212, 217, 236, 259, 261, 276, 281, 311, 329, 332, 352, 364, 370, 385, 391, 395, 404, 421, 444, 445, 458, 475, 554, 633, 660, 726, 750, 780, 824, 905, 907], "q = (1/2, 1/2, 1/2)": [68, 97, 104, 108, 127, 139, 161, 187, 200, 234, 235, 253, 271, 276, 310, 321, 329, 334, 349, 354, 360, 380, 386, 393, 401, 407, 441, 466, 466, 475, 544, 573, 655, 727, 769, 780, 841, 893, 903], "q = (1/2, 1/2, 0)": [79, 93, 96, 121, 129, 138, 171, 171, 201, 228, 234, 252, 275, 286, 292, 302, 318, 332, 350, 360, 366, 372, 379, 393, 399, 428, 439, 440, 459, 486, 543, 616, 656, 722, 742, 813, 859, 889, 894], "q = (1/2, 0, 1/2)": [80, 81, 82, 106, 107, 144, 183, 190, 210, 214, 224, 249, 280, 288, 299, 306, 326, 332, 339, 352, 355, 360, 371, 387, 416, 428, 438, 443, 480, 497, 545, 632, 669, 711, 748, 792, 807, 885, 917]}, "dispersion_cm-1": {"(ζ, 0, 0)": {"ζ = 0": [0, 0, 0, 107, 117, 123, 169, 171, 195, 212, 254, 258, 264, 271, 294, 316, 320, 341, 346, 358, 369, 380, 397, 399, 409, 418, 441, 464, 471, 499, 556, 651, 654, 721, 758, 780, 799, 895, 906], "ζ = 1/4*": [41, 54, 79, 103, 115, 123, 173, 181, 192, 208, 235, 239, 263, 280, 304, 310, 323, 331, 350, 358, 371, 379, 381, 399, 408, 415, 437, 467, 480, 503, 551, 653, 660, 719, 749, 783, 799, 897, 905], "ζ = 1/2": [63, 84, 100, 107, 113, 140, 164, 187, 196, 206, 223, 237, 266, 269, 299, 309, 332, 334, 346, 351, 368, 372, 377, 397, 411, 413, 431, 473, 487, 505, 550, 655, 664, 719, 739, 782, 800, 897, 903]}, "(0, ζ, 0)": {"ζ = 0": [0, 0, 0, 111, 117, 123, 168, 171, 185, 212, 249, 254, 258, 291, 296, 315, 320, 336, 346, 350, 369, 392, 399, 409, 418, 423, 433, 460, 471, 489, 556, 574, 651, 721, 749, 780, 851, 895, 916], "ζ = 1/4*": [38, 49, 86, 102, 115, 128, 154, 177, 198, 216, 242, 260, 263, 290, 297, 306, 316, 330, 343, 368, 372, 380, 394, 406, 409, 417, 438, 456, 472, 487, 554, 585, 657, 718, 751, 781, 848, 896, 914], "ζ = 1/2": [56, 82, 90, 107, 116, 133, 154, 192, 215, 218, 228, 259, 264, 290, 295, 310, 315, 316, 352, 355, 376, 383, 388, 399, 401, 413, 444, 451, 473, 483, 558, 593, 663, 730, 731, 791, 844, 895, 912]}, "(0, 0, ζ)": {"ζ = 0": [0, 0, 0, 113, 117, 123, 168, 171, 188, 212, 249, 254, 258, 275, 294, 313, 320, 340, 346, 369, 374, 388, 397, 399, 409, 418, 424, 462, 471, 476, 556, 630, 651, 721, 754, 780, 824, 895, 919], "ζ = 1/4*": [39, 41, 66, 103, 109, 128, 168, 184, 192, 218, 239, 255, 267, 271, 289, 302, 331, 336, 356, 364, 375, 381, 393, 395, 412, 419, 432, 454, 466, 474, 555, 632, 656, 724, 752, 780, 825, 898, 915], "ζ = 1/2": [68, 71, 81, 92, 105, 133, 159, 190, 212, 217, 236, 259, 261, 276, 281, 311, 329, 332, 352, 364, 370, 385, 391, 395, 404, 421, 444, 445, 458, 475, 554, 633, 660, 726, 750, 780, 824, 905, 907]}}, "density_of_states": {"bin_width_cm-1": 50, "percent_of_modes": [1, 7, 8, 6, 8, 8, 11, 13, 9, 6, 2, 2, 1, 3, 4, 4, 3, 3, 2]}, "mean_frequency_cm-1": 392, "mean_frequency_by_element_cm-1": {"Li": 360, "Cu": 200, "W": 195, "O": 473}, "debye_temperature_of_the_mean_frequency_K": 751, "widest_gap_cm-1": 10, "branch_groups": [{"branches": 30, "range_cm-1": [0, 531], "kinetic_energy_percent": {"O": 52, "Li": 20, "W": 19}}, {"branches": 9, "range_cm-1": [541, 945], "kinetic_energy_percent": {"O": 94}}], "zero_point_energy_meV_per_atom": 72.8, "vibrational_free_energy_meV_per_atom": {"50 K": 73, "100 K": 71, "200 K": 63, "298 K": 48, "600 K": -34, "1000 K": -196}, "vibrational_entropy_J_per_K_mol_atoms": {"50 K": 1.2, "100 K": 4.3, "200 K": 11.6, "298 K": 18.2, "600 K": 32.7, "1000 K": 44.7}, "isochoric_heat_capacity_J_per_K_mol_atoms": {"50 K": 2.6, "100 K": 7.0, "200 K": 14.3, "298 K": 18.3, "600 K": 22.8, "1000 K": 24.1}, "isochoric_specific_heat_at_298_K_J_per_g_K": 0.415, "mean_on_site_force_constant_N_per_m": {"Li": 55, "Cu": 202, "W": 778, "O": 261}, "rms_displacement_along_one_axis_at_298_K_Å": {"Li": 0.115, "Cu": 0.089, "W": 0.066, "O": 0.086}, "rms_displacement_along_one_axis_at_0_K_Å": {"Li": 0.085, "Cu": 0.043, "W": 0.028, "O": 0.055}, "rms_displacement_by_axis_at_298_K_Å": {"Li": {"a": 0.112, "b": 0.11, "c": 0.118}, "Cu": {"a": 0.083, "b": 0.069, "c": 0.097}, "W": {"a": 0.066, "b": 0.064, "c": 0.069}, "O": {"a": 0.085, "b": 0.083, "c": 0.089}}}, "measured": ["Measured: highest zone-centre phonon 908 cm⁻¹ (powder, infrared absorption)."], "structure": {"cell": {"a": 4.992, "b": 5.451, "c": 5.873, "alpha": 71.35, "beta": 85.11, "gamma": 66.62}, "sites": [["Li", "2i", 0.4394, 0.0782, 0.2272], ["Cu", "1a", 0, 0, 0], ["W", "2i", 0.2243, 0.5395, 0.6616], ["O", "2i", 0.1599, 0.2926, 0.4309], ["O", "2i", 0.223, 0.229, 0.9102], ["O", "2i", 0.2603, 0.7511, 0.8234], ["O", "2i", 0.3549, 0.721, 0.3556]], "relaxed_in": "r²SCAN", "starting_structure": "a measured one from the Crystallography Open Database"}, "ground_state": {"method": "r²SCAN", "program": "dft", "energy_above_hull_meV_per_atom": 0, "magnetic_order": "antiferromagnetic"}, "notes_on_the_results": {"notes": ["The zone's boundary is listed only where a wave doubles the cell. The softest mode there has 78% of its kinetic energy on W and 21% on O.", "The forces are those of its calculated antiferromagnetic order at 0 K.", "The remaining notes are on the crystal's structure and ground state.", "Without a U, the gap in r²SCAN of a compound with moments on an open d shell can be several times too narrow."]}, "run_times": {"this_property": ["r²SCAN single point, 190 runs (spin-polarised): from 19 s (26 atoms, 144 k-points) to 73 s (52 atoms, 72 k-points) on 16 vCPUs (AMD EPYC), summing to 2.4 h.", "PBEsol+U single point, 3 runs (26 atoms, spin-polarised): from 6 s (36 k-points) to 19 s (160 k-points) on 16 vCPUs (AMD EPYC), summing to 32 s.", "PBEsol+U search for the lowest filling of the orbitals (26 atoms, 12 k-points, spin-polarised, light settings): 24 s on 4 vCPUs (AMD EPYC).", "PBEsol+U relaxation (26 atoms, 36 k-points, spin-polarised, 7 steps): 17 s on 16 vCPUs (AMD EPYC).", "PBEsol+U single point with band energies, 2 runs (26 atoms, 160 k-points, spin-polarised): 23 s (bands at 45 k-points) and 33 s (bands at 144 k-points) on 16 vCPUs (AMD EPYC).", "PBEsol+U DFPT permittivity and Born charges with their ground state (26 atoms, 64 k-points, further k-points of its own for the field's response, spin-polarised): 52 s on 16 vCPUs (AMD EPYC).", "phonopy, phonon spectrum and thermal properties from given force constants (13 atoms): 9 s on 4 vCPUs (AMD EPYC).", "phonopy, phonon density of states from given force constants (13 atoms): 5 s on 4 vCPUs (AMD EPYC).", "phonopy, phonon dispersion from given force constants (13 atoms): 2 s on 4 vCPUs (AMD EPYC).", "Together these used 39 vCPU-hours."]}}